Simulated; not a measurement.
{"material": "amorphous Ge₃₁Te₃₇Se₃₂", "family": "selector and phase-change alloys", "design": {"base": "Se", "second": "Ge", "second_percent": 31, "third": "Te", "third_percent": 37, "fourth": null, "fourth_percent": 0}, "nominal_atomic_percent": {"Ge": 31.0, "Se": 32.0, "Te": 37.0}, "method": "One cell of this glass, which learned potentials quenched from the melt and DFT then relaxed. One cell's values scatter about the glass's. The melts were cooled under a load, which was chosen to bring six trial glasses near their measured densities. So fast a quench leaves more disorder than a real glass has, and the composition may really crystallise or unmix. VASP then calculated the cells in r²SCAN+rVV10 at one k-point, without spin. A learned potential proposes how the ions follow a strain or a field, and directions in which it slides are pinned. That can leave one cell's modulus a fifth too high. The moduli are Voigt's averages, an upper bound. Neighbours are counted within 0.4 Å of the sum of their covalent radii but not across four-membered rings, and their means are over the atoms. The mean bond length averages each kind of bond's median. The formation energy is from the elements' crystals and molecules, with no correction. The electrons' responses are plain r²SCAN's. The spectrum is of independent electrons on a finer mesh, with the empty bands raised by HSE06's shift. Tauc's line is fitted where α is 100,000 to 400,000 per cm. The index is at 1550 nm, from that spectrum alone. The index leaves out the defects' absorption, below the Tauc gap or under 0.25 eV in r²SCAN. A nearly gapless cell's index can be a fifth from the others'.", "check_against_measurements": {"summary": "Against measurements on chalcogenide films and glasses, this method's mean error, and its root-mean-square error in a change, were: density 3% low and 4% (32 cases, and 1 with no value); Young's modulus 14% low and 20% (32 cases); index 7% high and 11% (18 cases); dielectric constant κ 4% high and 24% (8 cases, and 2 with no value); Tauc gap 22% low and 29% (27 cases). Over amorphous materials of all sorts, they were 1% high and 2% for 50 bond lengths, and 1% high and 13% for 53 coordination numbers. Between like materials the Tauc gap did no better than predicting no change. There were too few cases to judge dielectric constant κ. No formation energy or thermal conductivity was compared.", "properties": {"density": {"bar": "met", "least_change_taken_as_resolved": "10%"}, "Young's modulus": {"bar": "missed, with an error in a change of 20%, against a bar of 13% and 44% for predicting no change", "least_change_taken_as_resolved": "22%"}, "refractive index": {"bar": "missed, with an error in a change of 11%, against a bar of 3.5% and 22% for predicting no change", "least_change_taken_as_resolved": "13%"}, "mean bond length": {"bar": "missed, with an error in a change of 2.7% among films, against a bar of 2% and 22% for predicting no change", "least_change_taken_as_resolved": "4%"}, "mean coordination number": {"bar": "missed, with an error in a change of 13% (15% among films), against a bar of 10% and 69% for predicting no change", "least_change_taken_as_resolved": "17%"}}, "failed": {"Tauc gap, between like materials": "an error in a change of 29%, against a bar of 9% and 24% for predicting no change"}}, "atoms_in_the_cell": {"Ge": 31, "Se": 32, "Te": 37}, "density_g_per_cm3": 4.762, "youngs_modulus_gpa": 15.331, "mean_coordination": 2.62, "mean_bond_length_angstrom": 2.521, "formation_energy_ev_per_atom": -0.073, "bulk_modulus_gpa": 12.521, "shear_modulus_gpa": 5.915, "failures": [], "structure_from_the_learned_potential": {"cubic_cell_side_angstrom": 14.831, "positions_angstrom": {"Ge": [[8.288, 9.81, 0.291], [12.773, 3.818, 12.831], [0.218, 3.374, 0.771], [5.057, 13.461, 10.949], [3.518, 5.946, 5.376], [7.359, 2.711, 1.014], [7.801, 9.143, 11.718], [10.745, 0.125, 4.726], [11.575, 8.068, 5.993], [4.024, 1.982, 9.505], [13.76, 5.823, 7.04], [1.381, 12.288, 6.512], [3.391, 4.195, 3.677], [9.923, 9.28, 3.276], [12.873, 13.482, 7.34], [5.682, 14.466, 2.156], [3.144, 13.334, 3.534], [12.754, 2.343, 7.055], [10.331, 1.776, 14.342], [6.316, 3.61, 7.024], [11.28, 2.251, 1.921], [14.687, 11.574, 14.534], [13.487, 0.153, 13.695], [0.646, 10.579, 3.3], [12.735, 9.381, 1.793], [1.721, 2.925, 6.945], [1.076, 5.45, 12.811], [6.255, 10.17, 10.048], [8.418, 13.623, 9.56], [5.3, 5.209, 2.391], [0.728, 8.796, 13.351]], "Se": [[0.115, 13.282, 12.938], [9.898, 10.961, 1.629], [0.16, 10.455, 5.637], [12.878, 13.89, 5.001], [10.463, 3.476, 12.576], [4.518, 2.073, 11.811], [9.139, 4.078, 1.738], [2.917, 11.071, 2.873], [8.948, 10.739, 13.04], [0.195, 13.147, 8.342], [7.963, 1.347, 14.046], [1.168, 6.909, 14.655], [6.687, 1.596, 3.009], [12.168, 0.575, 8.542], [4.412, 11.182, 11.166], [8.341, 7.428, 0.09], [1.812, 3.44, 13.835], [0.121, 8.456, 2.519], [11.744, 10.047, 4.638], [13.787, 5.624, 11.651], [9.08, 13.736, 5.889], [4.911, 4.11, 8.978], [10.348, 14.824, 2.423], [1.981, 10.56, 14.321], [7.287, 13.722, 11.68], [1.505, 14.106, 5.014], [5.86, 5.83, 6.03], [14.684, 2.229, 5.671], [1.656, 2.032, 9.128], [13.026, 4.52, 0.283], [5.409, 13.305, 4.236], [13.016, 4.129, 8.582]], "Te": [[11.274, 11.496, 7.919], [6.958, 13.185, 0.3], [14.283, 0.935, 1.291], [5.353, 7.999, 8.849], [11.058, 14.144, 13.663], [3.612, 8.387, 4.612], [10.896, 2.69, 5.269], [1.733, 5.58, 7.342], [10.877, 7.184, 2.096], [1.275, 8.493, 10.81], [0.964, 4.684, 2.905], [7.616, 1.018, 6.365], [13.99, 1.786, 11.801], [8.478, 1.514, 8.929], [2.991, 9.0, 7.626], [7.531, 4.995, 3.793], [13.081, 8.125, 8.112], [6.373, 7.536, 13.186], [7.748, 9.201, 4.626], [5.96, 10.676, 1.048], [13.931, 12.338, 2.068], [3.37, 14.733, 12.461], [7.713, 5.753, 10.261], [9.06, 8.032, 6.778], [12.506, 5.99, 4.712], [7.375, 11.555, 8.179], [3.18, 0.113, 1.536], [13.095, 9.662, 13.653], [4.339, 7.544, 1.934], [4.885, 14.528, 8.53], [9.671, 7.7, 10.627], [5.446, 4.152, 0.072], [2.895, 6.305, 11.166], [3.78, 11.665, 7.253], [10.79, 12.641, 10.366], [3.732, 2.237, 5.379], [8.81, 4.484, 8.026]]}}, "structure_relaxed_by_dft": {"cubic_cell_side_angstrom": 14.907, "positions_angstrom": {"Ge": [[8.067, 9.969, 0.319], [12.82, 4.002, 12.9], [0.206, 3.528, 0.723], [5.186, 13.534, 11.037], [3.462, 5.872, 5.434], [7.371, 2.736, 1.102], [7.975, 9.228, 11.77], [10.942, 0.104, 4.771], [11.74, 8.146, 5.932], [4.079, 1.966, 9.692], [13.885, 5.678, 6.796], [1.419, 12.225, 6.507], [3.343, 4.124, 3.735], [9.799, 9.393, 3.436], [13.046, 13.502, 7.422], [5.752, 14.497, 2.172], [3.22, 13.203, 3.511], [12.972, 2.246, 7.19], [10.431, 1.906, 14.476], [6.347, 3.529, 7.107], [11.449, 2.318, 1.985], [14.636, 11.703, 14.566], [13.49, 0.256, 13.692], [0.524, 10.666, 3.27], [12.624, 9.608, 1.755], [1.824, 2.816, 7.071], [1.072, 5.577, 12.802], [6.417, 10.278, 10.099], [8.561, 13.642, 9.635], [5.227, 5.203, 2.473], [0.636, 8.895, 13.325]], "Se": [[0.063, 13.449, 13.017], [9.479, 11.136, 1.877], [0.076, 10.493, 5.609], [13.079, 13.958, 5.074], [10.499, 3.642, 12.73], [4.582, 2.055, 12.003], [9.053, 4.225, 1.805], [2.813, 10.991, 2.761], [9.177, 10.673, 13.223], [0.321, 13.138, 8.361], [8.065, 1.457, 14.168], [1.18, 7.04, 14.65], [6.743, 1.544, 3.078], [12.437, 0.501, 8.721], [4.509, 11.254, 11.148], [8.059, 7.577, 0.217], [1.79, 3.553, 13.849], [14.787, 8.589, 2.422], [11.745, 10.187, 4.604], [13.831, 5.777, 11.671], [9.242, 13.746, 5.841], [4.949, 4.07, 9.086], [10.555, 0.047, 2.451], [1.856, 10.702, 14.272], [7.444, 13.675, 11.763], [1.654, 14.049, 5.029], [5.75, 5.779, 6.179], [14.89, 2.099, 5.787], [1.705, 1.998, 9.283], [13.109, 4.718, 0.266], [5.509, 13.153, 4.142], [13.206, 4.148, 8.568]], "Te": [[11.431, 11.509, 7.947], [6.935, 13.407, 0.131], [14.201, 1.12, 1.216], [5.542, 8.07, 8.933], [11.062, 14.352, 13.663], [3.488, 8.314, 4.668], [11.076, 2.624, 5.429], [1.727, 5.476, 7.425], [10.853, 7.345, 2.164], [1.282, 8.603, 10.789], [0.908, 4.658, 2.958], [7.71, 0.839, 6.361], [14.006, 1.957, 11.847], [8.654, 1.331, 8.917], [3.055, 8.945, 7.719], [7.5, 5.024, 3.849], [13.37, 8.013, 7.937], [6.365, 7.676, 13.175], [7.782, 9.048, 4.97], [5.682, 10.961, 0.485], [13.942, 12.487, 2.056], [3.536, 14.742, 12.633], [7.777, 5.777, 10.252], [9.419, 8.295, 7.104], [12.405, 6.065, 4.438], [7.435, 11.719, 8.187], [3.223, 0.002, 1.586], [13.06, 9.741, 13.678], [4.176, 7.488, 1.982], [4.94, 14.645, 8.663], [9.789, 7.649, 10.731], [5.376, 4.077, 0.169], [2.934, 6.437, 11.186], [3.824, 11.528, 7.135], [10.904, 12.577, 10.404], [3.783, 2.168, 5.415], [8.805, 4.518, 8.0]]}}, "run_times": ["melt and quench on a learned NEP in LAMMPS, and an anneal on PET-MAD-S 1.6, 6 runs (100 atoms): 683 to 1,074 s each on 4 vCPUs (AMD EPYC, Intel Xeon).", "r²SCAN+rVV10 relaxation in VASP, 6 runs (100 atoms): 460 to 1,414 s each on 16 vCPUs (AMD EPYC, Intel Xeon).", "r²SCAN response to a field in VASP, with no result, 2 runs: 70 to 4,857 s each on 16 vCPUs (AMD EPYC, Intel Xeon).", "r²SCAN+rVV10 elastic constants in VASP, 6 runs (100 atoms): 889 to 1,497 s each on 16 vCPUs (AMD EPYC, Intel Xeon).", "HSE06 levels in VASP, 4 runs (100 atoms): 151 to 220 s each on 16 vCPUs (AMD EPYC, Intel Xeon).", "r²SCAN optical spectrum in VASP, 4 runs (100 atoms): 332 to 620 s each on 16 vCPUs (AMD EPYC, Intel Xeon).", "r²SCAN response to a field in VASP, 2 runs (100 atoms): 1,264 to 1,466 s each on 16 vCPUs (Intel Xeon).", "r²SCAN+rVV10 force constants in VASP, 2 runs (100 atoms): 561 to 608 s each on 16 vCPUs (AMD EPYC, Intel Xeon)."]}